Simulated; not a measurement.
{"formula": "Co2TiAl", "space_group": "Fm-3m", "property": "relaxed structure and ground state", "method": {"name": "r²SCANh", "program": "dft", "in_general": "The crystal is relaxed with density functional theory in a plane-wave PAW code, using r²SCANh, a hybrid of r²SCAN with a tenth of exact exchange, with spin. DFT starts from a learned potential's guess (PET-MAD or PET-OMat) where that lies near the starting structure, and from the starting structure too where the guess goes far. A few collinear magnetic orders are tried wherever a moment survives, and the relaxation keeps the starting symmetry unless such an order lowers it. All this is at 0 K, for perfectly ordered crystals, without zero-point energy, spin–orbit coupling, a Hubbard U or long-range dispersion forces. Here r²SCAN relaxes each crystal first and searches its magnetic orders. r²SCANh then relaxes it again on a coarser k-mesh, and its energy is corrected to the usual mesh by the change that r²SCAN shows between the two. That leaves an error of about 2 meV per atom in an insulator, and up to 20 in a metal. Where both functionals give a crystal no moments and a gap of over 0.15 eV, and r²SCAN shows that the coarser mesh displaces its structure, that is corrected in the same way.", "caveats": ["In a magnetic alloy or element, r²SCANh has several states of the d orbitals, and one of lower symmetry may lie below this one. In our tests in HSE06 one did in four of eight such metals, by 0.04 to 0.21 eV per atom.", "The hcp Co that was compared keeps the crystal's symmetry. In our tests in HSE06, a state of its d orbitals with lower symmetry lay up to 0.11 eV per atom below that, though still above fcc Co."]}, "notes": ["In a magnetic alloy or element, r²SCANh has several states of the d orbitals, and one of lower symmetry may lie below this one. In our tests in HSE06 one did in four of eight such metals, by 0.04 to 0.21 eV per atom.", "r²SCANh began from r²SCAN's result, and ran on a coarser k-mesh. Its energy is corrected to the usual mesh by the change that r²SCAN shows between the two, which in a metal leaves it uncertain by 5 to 20 meV per atom.", "The hcp Co that was compared keeps the crystal's symmetry. In our tests in HSE06, a state of its d orbitals with lower symmetry lay up to 0.11 eV per atom below that, though still above fcc Co."], "structure": {"cell": {"a": 5.848}, "sites": [["Co", "8c", 0.25, 0.25, 0.25], ["Ti", "4a", 0, 0, 0], ["Al", "4b", 0.5, 0.5, 0.5]], "relaxed_in": "r²SCANh", "starting_structure": "a calculated one from the Materials Project", "before_relaxation": {"space_group": "Fm-3m", "cell": {"a": 5.799}, "sites": [["Co", "8c", 0.25, 0.25, 0.25], ["Ti", "4a", 0, 0, 0], ["Al", "4b", 0.5, 0.5, 0.5]]}}, "values": {"volume_Å3_per_atom": 12.5, "density_g_per_cm3": 6.4, "band_gap_eV": 0.0, "magnetic_order": "antiferromagnetic", "net_spin_moment_μB_per_formula_unit": 0.0, "largest_atomic_spin_moment_μB": 1.43}, "notes_on_the_results": {"notes": ["Relaxed Co₂TiAl: space group Fm-3m, 4 atoms in the primitive cell, 12.50 Å³ per atom, 6.40 g/cm³", "Neighbours: Co has 4 Al at 2.53 Å, 4 Ti at 2.53 Å and 6 Co at 2.92 Å. Ti has 8 Co at 2.53 Å and 6 Al at 2.92 Å. Al has 8 Co at 2.53 Å and 6 Ti at 2.92 Å.", "Formation energy: −0.630 eV per atom, from ferromagnetic fcc Co (space group Fm-3m; r²SCANh puts this form 136 meV per atom lower than hcp Co), hcp Ti (space group P6_3/mmc) and fcc Al (space group Fm-3m).", "Magnetism: antiferromagnetic, with no net moment. Spins are opposed in 1/3 of the Co–Co pairs at 2.92 Å and in 2/3 at 4.14 Å. The spins form alternating (100) layers, 2.9 Å apart. The moments within atomic spheres, whose radii are about 0.4 of each atom's shortest bond and so grow with it, are Co ±1.43 μB. This order is the lowest that a search in r²SCAN found from nine collinear starts. In r²SCAN itself, the best order with opposed spins lies 23 meV per Co below parallel spins.", "This order strains the crystal by up to 2.1%, which is averaged out in the structure above.", "r²SCAN had relaxed the crystal to 12.31 Å³ per atom.", "Band gap (r²SCANh): none, so it is a metal."]}, "run_times": {"this_calculation": ["r²SCAN single point, 16 runs: from 3 s (4 atoms, 9×9×9 k-mesh, light settings) to 46 s (8 atoms, 864 k-points, spin-polarised) on 4 vCPUs, summing to 5.6 min.", "r²SCAN relaxation (4 atoms, 9×9×9 k-mesh, spin-polarised, 5 steps): 8 s on 4 vCPUs (AMD EPYC).", "r²SCAN relaxation, 3 runs (spin-polarised): from 6 s (8 atoms, 392 k-points, 6 steps) to 8 s (8 atoms, 864 k-points, 5 steps) on 16 vCPUs (AMD EPYC), summing to 22 s.", "r²SCAN single point (4 atoms, 9×9×9 k-mesh, spin-polarised, light settings): 48 s on 4 vCPUs (Intel Xeon).", "r²SCANh single point, 6 runs (spin-polarised): from 27 s to 88 s (both of those: 4 atoms, 432 k-points) on 16 vCPUs (AMD EPYC), summing to 5.6 min.", "r²SCANh relaxation (8 atoms, 216 k-points, spin-polarised, 6 steps): 6.4 min on 16 vCPUs (AMD EPYC).", "Together these used 3.7 vCPU-hours."]}}